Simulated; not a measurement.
{"formula": "CsK2Ho(PO4)2", "space_group": "P-3m1", "property": "point defect", "of": {"defect": "K vacancy"}, "method": {"name": "r²SCAN supercell at one k-point, searched from several starting structures in PBEsol, corrected for its size, and set against HSE06's band edges", "program": "VASP 6.6.1, with our DFT code for the band edges and the permittivity, and pydefect 0.10.1 for the correction", "known_error": "This sort of defect wasn't checked systematically, but donors' levels deeper than 0.1 eV were 0.4 eV from measured ones on average, and anion vacancies' 0.6 eV, and localised holes were up to 0.8 eV too deep; formation energies were 0.5 eV off for Schottky and Frenkel pairs, nearly all in halides, and a like calculation of neutral oxygen vacancies was 0.8 eV off."}, "notes": ["Charges from +1 to −1 were calculated, in a supercell of 56 atoms whose images lie 9.8 Å apart. There, at one mean-value k-point, away from Γ, VASP relaxed six defect structures with PBEsol, and then, with r²SCAN, the best at each charge that the defect held. A relaxation stops, often at its first step in the second functional, once it is predicted to gain under 4 meV more in the first or 8 meV in the second, and that gain is counted. One that runs out of steps may have up to 50 meV left. The size correction (after Kumagai and Oba) uses a static permittivity of 8.0 to 8.7 by axis.", "Aligned by the mean electrostatic potential, HSE06's valence-band top lies 0.81 eV below r²SCAN's, and its conduction-band bottom 0.18 eV above r²SCAN's, whose gap is 5.81 eV with the supercell's settings. The 4f electrons of Ho are held in the core, so any band edge, level or trapping that they would bring is left out. Unless it is said below, a deep level stays put while those edges move, so its depth changes by that edge's shift.", "The remaining notes are on the crystal's structure and ground state.", "Ho is calculated as trivalent, with its 4f electrons held in the core, so their moment and levels are left out. Its PAW file is pslibrary's, regenerated with an added f projector that was set by agreement with VASP.", "The gap in r²SCAN is usually too narrow, but the 4f levels that are left out, above all Pr's and Tb's, can really lie inside a wide gap, and make the real one narrower still."], "caution": "Some of these results are doubtful; see the notes after them.", "values": {"host_band_gap_eV": 6.8, "stable_charges": [0, -1], "further_charges_may_be_stable": true, "transition_levels": [{"charges": "0/-1", "above_valence_band_eV": 1.61, "below_conduction_band_eV": 5.19, "kind": "hole localised at the defect"}], "formation_energy_with_fermi_level_at_valence_band_top_eV": {"0": 1.07, "-1": 2.68}, "formation_energy_with_fermi_level_in_mid_gap_eV": -0.72, "growth_for_these_energies": {"favours_the_defect": "most", "chemical_potentials_from_elements_at_0_K_eV": {"K": -3.14}, "in_equilibrium_with": ["O₂ gas at 1000 K and 1 bar", "solid CsPO₃ from the Materials Project", "solid HoPO₄ from the Materials Project"]}, "opposite_growth": {"chemical_potentials_from_elements_at_0_K_eV": {"K": -0.77}, "in_equilibrium_with": ["solid Cs₂P₃ from the Materials Project", "solid Ho₂O₃ from the Materials Project", "solid Cs₃PO₄ from the Materials Project", "solid K₃PO₄ from the Materials Project"], "adds_to_formation_energy_eV": 2.37}, "unpaired_electrons": {"0": 1, "-1": 0}, "capture_of_a_carrier": {"charge_before": 0, "captures": "electron", "zero_phonon_line_eV": 5.19, "relaxation_energy_eV": 1.39, "mean_phonon_energy_meV": 83, "huang_rhys_factor": null, "classical_barrier_to_nonradiative_capture_eV": 2.61, "emission_peak_if_radiative_eV": 3.8, "emission_width_at_300_K_eV": 0.83}}, "structure": {"cell": {"a": 5.651, "c": 7.955}, "sites": [["Cs", "1a", 0, 0, 0], ["K", "2d", "1/3", "2/3", 0.254], ["Ho", "1b", 0, 0, 0.5], ["P", "2d", "1/3", "2/3", 0.7313], ["O", "2d", "1/3", "2/3", 0.9214], ["O", "6i", 0.1849, 0.8151, 0.6624]], "relaxed_in": "r²SCAN", "starting_structure": "a measured one from the Crystallography Open Database"}, "ground_state": {"method": "r²SCAN", "program": "our DFT code", "energy_above_hull_meV_per_atom": 0, "magnetic_order_without_4f_moments": "none"}, "notes_on_the_results": {"notes": ["At the level (0/−1) the hole is localised on a single O (one with 3 Cs and 1 P neighbours). Its energy is taken from the orbital that it empties, in the distorted cell with that orbital filled, since r²SCAN would spread it out, and moves with the valence-band top from r²SCAN to HSE06. It isn't known whether the defect can turn positive, since no starting structure put a second hole into the first one's distortion.", "At a charge of −1, its 7 nearest O (at first 2.65 to 2.91 Å away) move about 0.05 Å outwards. At a charge of 0 the defect has the localised hole. 72% of its orbital is on one O, with 17% on another O nearby. The first O's bond to P, of 1.50 Å, lengthens by 0.07 Å, and its 3 bonds to Cs, of 3.14 Å, lengthen by between 0.08 and 0.28 Å.", "At a charge of 0 the defect can capture an electron from the conduction-band bottom, which frees 5.19 eV. The atoms then move, by 4.8 amu^½ Å in mass-weighted distance, and give 1.39 eV to phonons, so the emission peaks at 3.80 eV. Of that relaxation, 0.48 eV is the correction for the cell's size, mostly for the ions' polarisation beyond it. The motion and its forces are only those within the cell. By the forces that set off that motion, the phonons' mean energy is 83 meV, and so the Huang–Rhys factor is 17. That makes the band 0.80 eV wide at half its height in the cold, and 0.83 eV at 300 K. The two states' parabolas cross 2.6 eV up, which is the classical barrier to capture without light. Any error in HSE06's gap passes into these energies. Stiff modes rule the phonons' mean energy, and far softer ones the atoms' motion, so that Huang–Rhys factor can't be trusted. The electron is taken from its band's edge, though by this method it first traps itself in this crystal, by 0.16 eV, which would lower the zero-phonon line by as much. In our tests in GaN, this method's emission peaks were 0.15 to 0.9 eV too low.", "By this method a hole also traps itself in the perfect crystal, by 1.04 eV, so no more than the rest of its depth binds it to the defect.", "O₂ is taken as no richer than at 1000 K and 1 bar, and all else is at 0 K. With the Fermi level less than 4.13 eV below the conduction-band bottom its energy is below zero, so it would form until it had pushed the Fermi level back.", "HSE06 often makes so wide a gap too narrow, by a few tenths of an eV or, in the widest, by over 2 eV, so levels may lie further from one edge or both than is given, and one just inside the true gap may be missed. The edges' error also passes into the formation energies of charged states, and of those with a shallow or localised carrier."]}, "run_times": {"this_property": ["Our DFT code, r²SCAN single point (14 atoms, 48 k-points): 7 s on 4 vCPUs (AMD EPYC).", "Our DFT code, HSE06 single point with band energies (14 atoms, 36 k-points, bands at 1 k-point): 33 s on 16 vCPUs (AMD EPYC).", "Our DFT code, r²SCAN single point with band energies (14 atoms, 100 k-points, bands at 4 k-points): 12 s on 4 vCPUs (AMD EPYC).", "Our DFT code, r²SCAN DFPT Γ-point phonons, permittivity and Born charges with their ground state (14 atoms, 48 k-points): 2.5 min on 16 vCPUs (AMD EPYC).", "pydefect, finite-size charge corrections, 12 runs: 2 to 3 s each on 4 vCPUs (AMD EPYC), summing to 30 s.", "Its runs, timed or not, include those on the perfect crystal, and any on an element, but not those behind its hull of competing phases."]}}